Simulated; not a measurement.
{"series": "A free film of polar orthorhombic (Pca2₁) Hf0.5Zr0.5O2 with (001) faces, 6 layers of cations thick, at its crystal's own lattice, with 2 × (H2O taken up) on each face of the cell", "what_changes": "what cancels the polarisation's bound charge", "about": "These values are gathered from the members' own records, and the series may have further members that aren't given here. A pair of members is compared in the methods that have both. The methods disagree on it if two put it in opposite orders, each by more than any stated margin, and it's otherwise too close to tell if one is within that margin. Signs are counted likewise. A percentage is null where the mean size is within the margin. Agreement between methods doesn't show that they're right.", "quantities": [{"quantity": "the film's energy over the compound's usual crystal, against free H2O at 0 K, in meV per cation", "methods_and_checks": [{"for": ["nothing"], "about": "Single points, in VASP unless another code is named, on r²SCAN+rVV10 structures that the learned potential PET-MAD searched, at 0 K with static nuclei. One-shot HSE06 is HSE06's energy and levels on r²SCAN+rVV10's orbitals, without self-consistency. r²SCAN+rVV10's adsorption energies of water, with no vibrations, against 10 heats measured on oxides' powders: 39% off on average (our mark is 25%), and 10 are too large in size; the changes between them are 59% off (mark 50%), and 26 of 33 go the right way. This missed our marks. r²SCAN+rVV10's adsorption energies of water and ammonia, with no vibrations, against 6 from thermal desorption off single faces of TiO2 and MgO: 24% off on average (our mark is 25%), and 5 are too large in size; the changes between them are 40% off (mark 50%), and 6 of 6 go the right way. This met our marks. r²SCAN+rVV10's surface energies with water, against 7 measured on powders: 62% off on average (our mark is 25%), and 0 are too large in size; the changes between them are 92% off (mark 50%), and 13 of 17 go the right way. This missed our marks. A search with twice the effort, from another seed, found a lower form, by over 0.02 J/m², in 3 of 34 films with an ending or moved ions that keep their phase. The largest gain was 0.09 J/m², or 8% of their mean surface energy. The records give the forms so found, but a film with no such start may have missed as much."}, {"for": ["1 × (H⁺ taken off on the polarisation's positive face and H⁺ added on its negative one)"], "about": "Single points, in VASP unless another code is named, on r²SCAN+rVV10 structures that the learned potential PET-MAD searched, at 0 K with static nuclei. One-shot HSE06 is HSE06's energy and levels on r²SCAN+rVV10's orbitals, without self-consistency. It hasn't been checked against measurements. A search with twice the effort, from another seed, found a lower form, by over 0.02 J/m², in 3 of 34 films with an ending or moved ions that keep their phase. The largest gain was 0.09 J/m², or 8% of their mean surface energy. The records give the forms so found, but a film with no such start may have missed as much."}], "members": [{"member": "nothing", "note": "It has left its phase, as it was cut, and its middle fits the monoclinic (P2₁/c) crystal.", "r²SCAN+rVV10": 5.1, "r²SCAN": 0.1, "PBEsol": -11.9, "LDA": -120.7, "one-shot HSE06": 24.8, "HSE06": 23.2}, {"member": "1 × (H⁺ taken off on the polarisation's positive face and H⁺ added on its negative one)", "r²SCAN+rVV10": -13.6, "r²SCAN": -8.3, "PBEsol": -25.0, "LDA": -126.5, "one-shot HSE06": 38.7, "HSE06": 37.8}], "agreement": {"margin": 3.0, "all methods": {"on_each_member's_sign": {"agree": 0, "disagree": 2}, "on_each_pair's_order": {"agree": 0, "disagree": 1}}, "r²SCAN against r²SCAN+rVV10": {"on_each_member's_sign": {"agree": 1, "disagree": 0, "too_close_to_tell": 1}, "on_each_pair's_order": {"agree": 1, "disagree": 0}, "mean_difference": 0.15, "mean_absolute_difference_as_percent_of_the_mean_size": 55.1, "mean_absolute_difference_in_changes_between_members_as_percent_of_their_mean_size": 55.1}, "PBEsol against r²SCAN+rVV10": {"on_each_member's_sign": {"agree": 1, "disagree": 1}, "on_each_pair's_order": {"agree": 1, "disagree": 0}, "mean_difference": -14.2, "mean_absolute_difference_as_percent_of_the_mean_size": 151.9, "mean_absolute_difference_in_changes_between_members_as_percent_of_their_mean_size": 29.9}, "LDA against r²SCAN+rVV10": {"on_each_member's_sign": {"agree": 1, "disagree": 1}, "on_each_pair's_order": {"agree": 1, "disagree": 0}, "mean_difference": -119.0, "mean_absolute_difference_as_percent_of_the_mean_size": 1276.5, "mean_absolute_difference_in_changes_between_members_as_percent_of_their_mean_size": 69.0}, "one-shot HSE06 against r²SCAN+rVV10": {"on_each_member's_sign": {"agree": 1, "disagree": 1}, "on_each_pair's_order": {"agree": 0, "disagree": 1}, "mean_difference": 36.0, "mean_absolute_difference_as_percent_of_the_mean_size": 385.0, "mean_absolute_difference_in_changes_between_members_as_percent_of_their_mean_size": 174.3}, "HSE06 against r²SCAN+rVV10": {"on_each_member's_sign": {"agree": 1, "disagree": 1}, "on_each_pair's_order": {"agree": 0, "disagree": 1}, "mean_difference": 34.8, "mean_absolute_difference_as_percent_of_the_mean_size": 371.7, "mean_absolute_difference_in_changes_between_members_as_percent_of_their_mean_size": 178.1}}}, {"quantity": "the film's gap, in eV", "methods_and_checks": ["Single points, in VASP unless another code is named, on r²SCAN+rVV10 structures that the learned potential PET-MAD searched, at 0 K with static nuclei. One-shot HSE06 is HSE06's energy and levels on r²SCAN+rVV10's orbitals, without self-consistency. The crystals' ionisation energies in HSE06, one-shot or self-consistent, against 9 from photoemission on oxides and GaN: 7% off on average (our mark is 10%), and 3 are too large in size; the changes between them are 71% off (mark 50%), and 24 of 27 go the right way. This missed our marks. A search with twice the effort, from another seed, found a lower form, by over 0.02 J/m², in 3 of 34 films with an ending or moved ions that keep their phase. The largest gain was 0.09 J/m², or 8% of their mean surface energy. The records give the forms so found, but a film with no such start may have missed as much. With hydrogen on the faces, the levels depend on which of several nearly tied arrangements is lowest. In 33 of our first 94 watered films with several forms, those within 0.1 eV of each other differed by over 0.5 eV in the vacuum's step, and by up to 1.9 eV, or 30% of an ionisation energy. One-shot gaps are wider than self-consistent ones by 10% in TiO2, 32% in CeO2, and within 5% of them in our other compounds that had both."], "members": [{"member": "nothing", "note": "It has left its phase, as it was cut, and its middle fits the monoclinic (P2₁/c) crystal.", "r²SCAN+rVV10": 4.44, "one-shot HSE06": 5.2, "HSE06": 5.09}, {"member": "1 × (H⁺ taken off on the polarisation's positive face and H⁺ added on its negative one)", "r²SCAN+rVV10": 4.5, "one-shot HSE06": 5.75, "HSE06": 5.4}], "agreement": {"margin": 0.05, "all methods": {"on_each_member's_sign": {"agree": 2, "disagree": 0}, "on_each_pair's_order": {"agree": 1, "disagree": 0}}, "one-shot HSE06 against r²SCAN+rVV10": {"on_each_member's_sign": {"agree": 2, "disagree": 0}, "on_each_pair's_order": {"agree": 1, "disagree": 0}, "mean_difference": 1.0, "mean_absolute_difference_as_percent_of_the_mean_size": 22.5, "mean_absolute_difference_in_changes_between_members_as_percent_of_their_mean_size": 816.7}, "HSE06 against r²SCAN+rVV10": {"on_each_member's_sign": {"agree": 2, "disagree": 0}, "on_each_pair's_order": {"agree": 1, "disagree": 0}, "mean_difference": 0.775, "mean_absolute_difference_as_percent_of_the_mean_size": 17.3, "mean_absolute_difference_in_changes_between_members_as_percent_of_their_mean_size": 416.7}}}, {"quantity": "the vacuum's level beside the polarisation's negative face, over that beside its positive one, in eV", "methods_and_checks": ["Single points, in VASP unless another code is named, on r²SCAN+rVV10 structures that the learned potential PET-MAD searched, at 0 K with static nuclei. One-shot HSE06 is HSE06's energy and levels on r²SCAN+rVV10's orbitals, without self-consistency. It hasn't been checked against measurements. A search with twice the effort, from another seed, found a lower form, by over 0.02 J/m², in 3 of 34 films with an ending or moved ions that keep their phase. The largest gain was 0.09 J/m², or 8% of their mean surface energy. The records give the forms so found, but a film with no such start may have missed as much. With hydrogen on the faces, the levels depend on which of several nearly tied arrangements is lowest. In 33 of our first 94 watered films with several forms, those within 0.1 eV of each other differed by over 0.5 eV in the vacuum's step, and by up to 1.9 eV, or 30% of an ionisation energy."], "members": [{"member": "nothing", "note": "It has left its phase, as it was cut, and its middle fits the monoclinic (P2₁/c) crystal.", "r²SCAN+rVV10": 0.44, "r²SCAN": 0.44, "PBEsol": 0.43, "LDA": 0.44}, {"member": "1 × (H⁺ taken off on the polarisation's positive face and H⁺ added on its negative one)", "r²SCAN+rVV10": -0.53, "r²SCAN": -0.53, "PBEsol": -0.48, "LDA": -0.48}], "agreement": {"margin": 0.05, "all methods": {"on_each_member's_sign": {"agree": 2, "disagree": 0}, "on_each_pair's_order": {"agree": 1, "disagree": 0}}, "r²SCAN against r²SCAN+rVV10": {"on_each_member's_sign": {"agree": 2, "disagree": 0}, "on_each_pair's_order": {"agree": 1, "disagree": 0}, "mean_difference": 0.0, "mean_absolute_difference_as_percent_of_the_mean_size": 0.0, "mean_absolute_difference_in_changes_between_members_as_percent_of_their_mean_size": 0.0}, "PBEsol against r²SCAN+rVV10": {"on_each_member's_sign": {"agree": 2, "disagree": 0}, "on_each_pair's_order": {"agree": 1, "disagree": 0}, "mean_difference": 0.02, "mean_absolute_difference_as_percent_of_the_mean_size": 6.2, "mean_absolute_difference_in_changes_between_members_as_percent_of_their_mean_size": 6.2}, "LDA against r²SCAN+rVV10": {"on_each_member's_sign": {"agree": 2, "disagree": 0}, "on_each_pair's_order": {"agree": 1, "disagree": 0}, "mean_difference": 0.025, "mean_absolute_difference_as_percent_of_the_mean_size": 5.2, "mean_absolute_difference_in_changes_between_members_as_percent_of_their_mean_size": 5.2}}}]}